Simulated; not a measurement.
{"material": "amorphous Si₈₆B₇Zr₇ oxynitride with 74% N", "family": "silicate glasses and oxynitrides", "design": {"base": "Si", "second": "B", "second_percent": 7, "third": "Zr", "third_percent": 7, "fourth": null, "fourth_percent": 0, "nitrogen": 74}, "nominal_atomic_percent": {"B": 2.88, "N": 43.6, "O": 15.32, "Si": 35.33, "Zr": 2.88}, "method": "One cell of this glass, which learned potentials quenched from the melt and DFT then relaxed. One cell's values scatter about the glass's. Springs kept the hot anions from pairing. So fast a quench leaves more disorder than a real glass has, and the composition may really crystallise or unmix. VASP then calculated the cells in r²SCAN+rVV10 at one k-point, without spin. A cell counts as relaxed if no force is over 0.15 eV/Å. A learned potential proposes how the ions follow a strain or a field, and directions in which it slides are pinned. That can leave one cell's modulus a fifth too high. The moduli are Voigt's averages, an upper bound. Neighbours are counted within 1.32 times the cation's usual distance to its three nearest anions, and their means are over the cations. The mean bond length averages each kind of bond's median. The formation energy is from the elements' crystals and molecules, whose runs had their own cutoff and k-meshes, with no correction. The electrons' responses are plain r²SCAN's. The spectrum is of independent electrons on a finer mesh, with the empty bands raised by HSE06's shift. Tauc's line is fitted where α is 30,000 to 200,000 per cm, and no gap is given where it ends well below the cells' lowest transitions. The index is at 633 nm, from ε∞ in a finite field, with that spectrum's dispersion.", "check_against_measurements": {"summary": "Against measurements on dense films and bulk glasses of oxides and oxynitrides, this method's mean error, and its root-mean-square error in a change, were: density 1% low and 5% (45 cases); Young's modulus 18% low and 21% (29 cases); index 1% high and 3% (34 cases); dielectric constant κ 3% low and 37% (76 cases); Tauc gap 13% low and 23% (31 cases, and 1 with no value). Over amorphous materials of all sorts, they were 1% high and 2% for 50 bond lengths, and 1% high and 13% for 53 coordination numbers. No formation energy or thermal conductivity was compared.", "properties": {"density": {"bar": "met", "least_change_taken_as_resolved": "12%"}, "Young's modulus": {"bar": "missed, with an error in a change of 21% (23% among films), against a bar of 11% and 64% for predicting no change", "least_change_taken_as_resolved": "26%"}, "refractive index": {"bar": "missed, with an error in a change of 4.1% among films, against a bar of 3.5% and 19% for predicting no change", "least_change_taken_as_resolved": "7%"}, "dielectric constant κ": {"bar": "missed, with an error in a change of 37% (45% among films), against a bar of 15% and 90% for predicting no change", "least_change_taken_as_resolved": "45%"}, "Tauc gap": {"bar": "missed, with an error in a change of 23%, against a bar of 9% and 39% for predicting no change", "least_change_taken_as_resolved": "26%"}, "mean bond length": {"bar": "missed, with an error in a change of 2.7% among films, against a bar of 2% and 22% for predicting no change", "least_change_taken_as_resolved": "4%"}, "mean coordination number": {"bar": "missed, with an error in a change of 13% (15% among films), against a bar of 10% and 69% for predicting no change", "least_change_taken_as_resolved": "17%"}}}, "atoms_in_the_cell": {"B": 3, "N": 45, "O": 15, "Si": 36, "Zr": 3}, "density_g_per_cm3": 3.127, "youngs_modulus_gpa": 193.43, "mean_coordination": 4.048, "mean_bond_length_angstrom": 1.756, "formation_energy_ev_per_atom": -1.505, "static_dielectric_constant": 8.519, "refractive_index": 1.989, "bulk_modulus_gpa": 131.093, "shear_modulus_gpa": 77.12, "electronic_dielectric_constant": 3.833, "hse06_gap_between_levels_at_gamma_ev": 4.019, "failures": [], "structure_from_the_learned_potential": {"cubic_cell_side_angstrom": 10.517, "positions_angstrom": {"B": [[5.915, 4.089, 4.616], [4.788, 8.17, 2.834], [4.65, 3.654, 8.826]], "N": [[8.377, 2.295, 4.654], [1.289, 3.516, 8.228], [0.118, 3.611, 3.825], [7.661, 7.819, 4.613], [10.009, 0.727, 8.83], [2.234, 3.341, 5.506], [7.574, 8.976, 1.182], [2.578, 1.106, 7.262], [10.032, 8.045, 2.347], [3.212, 3.376, 3.249], [3.727, 2.656, 9.241], [2.369, 7.22, 5.588], [0.106, 2.02, 6.287], [5.716, 3.01, 3.597], [1.834, 1.27, 10.291], [6.579, 6.116, 7.161], [3.828, 9.618, 5.873], [3.754, 0.852, 3.915], [1.296, 9.189, 7.339], [8.235, 3.728, 2.48], [9.726, 0.242, 0.972], [1.716, 5.721, 3.011], [1.162, 1.528, 2.99], [5.541, 9.278, 3.399], [7.443, 1.206, 2.326], [8.904, 9.912, 3.579], [7.931, 1.788, 7.244], [6.361, 6.546, 10.205], [10.32, 8.112, 5.23], [10.426, 8.007, 10.078], [6.488, 0.132, 5.136], [1.345, 10.216, 4.765], [9.368, 5.847, 3.982], [3.702, 10.182, 9.558], [10.168, 5.465, 1.417], [5.359, 7.389, 1.823], [1.563, 4.068, 0.381], [9.104, 10.449, 6.101], [0.386, 6.512, 7.569], [6.046, 3.467, 8.479], [7.453, 1.324, 9.906], [5.117, 3.942, 5.819], [9.813, 5.137, 9.283], [4.504, 1.366, 1.341], [6.763, 5.23, 4.422]], "O": [[9.707, 2.763, 0.328], [5.967, 8.582, 8.636], [7.725, 6.349, 2.015], [8.378, 7.457, 8.529], [1.792, 6.854, 0.788], [2.507, 10.074, 1.813], [3.885, 7.67, 10.194], [4.272, 4.894, 8.291], [3.711, 7.833, 7.775], [5.418, 0.971, 8.006], [9.734, 4.384, 6.467], [5.195, 7.44, 5.485], [3.484, 7.912, 3.266], [3.878, 5.573, 4.395], [3.877, 5.303, 0.918]], "Si": [[9.855, 6.889, 8.918], [2.281, 5.381, 1.284], [2.241, 10.199, 6.278], [0.933, 7.684, 6.453], [6.804, 7.126, 8.62], [1.691, 2.88, 3.863], [6.74, 1.893, 8.441], [6.631, 6.66, 5.441], [4.367, 8.636, 9.015], [4.771, 6.581, 0.452], [0.098, 5.178, 3.082], [6.931, 7.416, 1.147], [9.097, 9.421, 1.853], [4.348, 2.15, 2.896], [3.859, 1.096, 8.467], [9.754, 3.191, 5.337], [2.199, 0.235, 3.329], [10.133, 9.782, 4.926], [0.198, 7.152, 1.041], [3.831, 7.946, 6.181], [7.174, 9.395, 4.09], [5.625, 4.693, 7.314], [0.129, 4.793, 7.796], [3.151, 0.543, 0.618], [2.075, 2.9, 9.726], [2.747, 6.654, 4.008], [10.339, 4.335, 0.176], [3.641, 4.052, 4.871], [9.542, 1.088, 7.274], [7.288, 2.592, 3.239], [7.964, 5.238, 3.143], [7.782, 1.017, 5.721], [4.841, 10.288, 4.658], [1.638, 2.514, 6.87], [9.144, 1.238, 10.206], [9.332, 7.525, 4.003]], "Zr": [[6.415, 0.349, 0.958], [9.661, 1.889, 2.448], [0.949, 9.895, 9.378]]}}, "structure_relaxed_by_dft": {"cubic_cell_side_angstrom": 10.512, "positions_angstrom": {"B": [[5.919, 4.091, 4.614], [4.787, 8.158, 2.833], [4.642, 3.664, 8.832]], "N": [[8.377, 2.282, 4.648], [1.273, 3.513, 8.231], [0.118, 3.597, 3.825], [7.656, 7.82, 4.604], [10.012, 0.731, 8.823], [2.231, 3.351, 5.509], [7.565, 8.978, 1.177], [2.582, 1.117, 7.255], [10.029, 8.049, 2.349], [3.214, 3.377, 3.253], [3.717, 2.667, 9.238], [2.365, 7.216, 5.592], [0.112, 2.008, 6.274], [5.72, 3.012, 3.591], [1.837, 1.259, 10.276], [6.589, 6.114, 7.155], [3.821, 9.613, 5.875], [3.751, 0.852, 3.908], [1.285, 9.193, 7.342], [8.238, 3.725, 2.473], [9.723, 0.245, 0.967], [1.713, 5.716, 3.017], [1.164, 1.515, 2.995], [5.531, 9.268, 3.405], [7.429, 1.199, 2.323], [8.896, 9.921, 3.572], [7.924, 1.783, 7.242], [6.355, 6.542, 10.197], [10.313, 8.108, 5.228], [10.438, 8.007, 10.075], [6.479, 0.138, 5.126], [1.35, 10.194, 4.759], [9.37, 5.842, 3.976], [3.721, 10.187, 9.552], [10.173, 5.471, 1.418], [5.362, 7.371, 1.83], [1.554, 4.066, 0.385], [9.103, 10.443, 6.095], [0.378, 6.511, 7.563], [6.044, 3.476, 8.482], [7.447, 1.317, 9.901], [5.119, 3.941, 5.814], [9.802, 5.137, 9.283], [4.5, 1.364, 1.336], [6.769, 5.23, 4.421]], "O": [[9.705, 2.756, 0.332], [5.966, 8.572, 8.608], [7.739, 6.351, 2.007], [8.38, 7.469, 8.534], [1.799, 6.852, 0.8], [2.507, 10.06, 1.805], [3.896, 7.682, 10.203], [4.268, 4.913, 8.283], [3.696, 7.83, 7.778], [5.417, 0.987, 7.996], [9.728, 4.375, 6.463], [5.198, 7.44, 5.493], [3.479, 7.905, 3.264], [3.878, 5.576, 4.4], [3.872, 5.291, 0.905]], "Si": [[9.854, 6.887, 8.917], [2.277, 5.369, 1.29], [2.235, 10.203, 6.278], [0.927, 7.685, 6.451], [6.806, 7.12, 8.614], [1.695, 2.869, 3.867], [6.74, 1.904, 8.444], [6.633, 6.661, 5.439], [4.367, 8.638, 9.009], [4.769, 6.572, 0.455], [0.1, 5.164, 3.082], [6.929, 7.411, 1.144], [9.09, 9.418, 1.847], [4.351, 2.155, 2.89], [3.857, 1.111, 8.465], [9.75, 3.18, 5.332], [2.206, 0.221, 3.328], [10.131, 9.777, 4.919], [0.203, 7.151, 1.047], [3.828, 7.94, 6.182], [7.166, 9.396, 4.078], [5.626, 4.695, 7.312], [0.123, 4.792, 7.798], [3.151, 0.538, 0.611], [2.064, 2.899, 9.727], [2.74, 6.652, 4.011], [10.324, 4.334, 0.182], [3.642, 4.052, 4.871], [9.538, 1.083, 7.268], [7.29, 2.592, 3.235], [7.967, 5.236, 3.137], [7.773, 1.01, 5.721], [4.834, 10.285, 4.662], [1.633, 2.522, 6.868], [9.137, 1.237, 10.198], [9.325, 7.516, 4.004]], "Zr": [[6.402, 0.353, 0.954], [9.659, 1.874, 2.459], [0.934, 9.888, 9.374]]}}, "run_times": ["melt and quench on the learned potential PET-MAD-S 1.6 (with VASP's single points, to correct its pressure), 6 runs (100 to 102 atoms): 6,770 to 7,861 s each on 4 vCPUs (AMD EPYC).", "r²SCAN+rVV10 relaxation in VASP, 6 runs (100 to 102 atoms): 237 to 538 s each on 16 vCPUs (AMD EPYC).", "r²SCAN response to a field in VASP, 4 runs (100 to 102 atoms): 1,034 to 1,569 s each on 16 vCPUs (AMD EPYC).", "r²SCAN+rVV10 force constants in VASP, 4 runs (100 to 102 atoms): 300 to 538 s each on 16 vCPUs (AMD EPYC, Intel Xeon).", "r²SCAN+rVV10 elastic constants in VASP, 6 runs (100 to 102 atoms): 491 to 1,056 s each on 16 vCPUs (AMD EPYC, Intel Xeon).", "HSE06 levels in VASP, 4 runs (100 to 102 atoms): 127 to 248 s each on 16 vCPUs (AMD EPYC).", "r²SCAN optical spectrum in VASP, 4 runs (100 to 102 atoms): 533 to 943 s each on 16 vCPUs (AMD EPYC)."]}